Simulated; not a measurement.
{"formula": "YScNi2Al", "space_group": "Imm2", "property": "electric field gradients and quadrupole couplings", "method": {"name": "r²SCAN", "program": "our DFT code", "known_error": "In our tests on 74 crystals, 83 quadrupole couplings of various elements lay typically 10% from the measured ones, and within 25% four times in five, though small ones can be far off."}, "notes": ["The gradients are for atoms at rest. Vzz is the tensor's principal value of largest size. A coupling is the size of eQVzz/h, for the isotope's tabulated quadrupole moment Q (Stone, IAEA, INDC(NDS)-0833, 2021).", "The gradient at Ni is less sure than the known error says. In our repeats of gradients over 0.3 × 10²¹ V/m² that passed our other checks, our DFT code's and VASP's sizes differed by over a quarter at 17 of 48 sites of Ni and 12 of 44 of Ir, against 4% of all others."], "caution": "Some of these results are doubtful; see the notes after them.", "structure": {"cell": {"a": 4.122, "b": 5.252, "c": 8.025}, "sites": [["Y", "2a", 0, 0, 0], ["Sc", "2a", 0, 0, 0.4063], ["Ni", "4d", 0, 0.2676, 0.703], ["Al", "2b", 0, 0.5, 0.2022]], "relaxed_in": "r²SCAN", "starting_structure": "a calculated one from the Open Quantum Materials Database"}, "values": {"sites": {"Y": {"Vzz_1e21_V_per_m2": 4.28, "asymmetry": 0.12}, "Sc": {"Vzz_1e21_V_per_m2": -1.64, "asymmetry": 0.85, "isotope": "45Sc", "quadrupole_coupling_size_MHz": 8.71, "highest_NQR_line_MHz": 1.72}, "Ni": {"Vzz_1e21_V_per_m2": 4.95, "asymmetry": 0.04, "isotope": "61Ni", "quadrupole_coupling_size_MHz": 19.4, "highest_NQR_line_MHz": 9.7}, "Al": {"Vzz_1e21_V_per_m2": 2.36, "asymmetry": 0.58, "Vzz_axis": "along c", "isotope": "27Al", "quadrupole_coupling_size_MHz": 8.36, "highest_NQR_line_MHz": 2.37}}}, "ground_state": {"method": "r²SCAN", "program": "our DFT code", "energy_above_hull_meV_per_atom": 20, "magnetic_order": "none"}, "notes_on_the_results": {"notes": ["By Löwdin's projections, Al's p orbital along the axis of Vzz holds 0.92 electrons, and the two across it 0.94 each on average. These counts move charge from anions to cations, so they compare only between sites with like neighbours, and to about 0.03 electron. In our tests an imbalance of under 0.2 electron followed the gradient poorly.", "At Y, Sc and Ni, a coarser mesh of k-points may change the gradient by up to a quarter, or by 0.04 × 10²¹ V/m² where it is small.", "Where the asymmetry is near 1, Vzz's sign and axis say little."]}, "run_times": {"this_property": ["Our DFT code, r²SCAN single point with electric field gradients (5 atoms, 4,608 k-points): 27 s on 16 vCPUs (Intel Xeon).", "Our DFT code, r²SCAN single point with electric field gradients (5 atoms, 2,048 k-points): 45 s on 4 vCPUs (Intel Xeon).", "Our DFT code, r²SCAN single point (5 atoms, 1,152 k-points): 34 s on 4 vCPUs (Intel Xeon).", "Together these used 12 vCPU-minutes."]}}